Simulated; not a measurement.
{"formula": "HoCu4Cd", "space_group": "F-43m", "property": "surface energy and work function", "of": {"face": "(1 1 1)", "terminations": ["3 Cu, with Cd at 1.54 Å beneath it as cut", "Ho, with Cu at 0.52 Å beneath it as cut"]}, "method": {"name": "r²SCAN on a slab", "program": "our DFT code", "known_error": "In our r²SCAN tests, work functions were 0.2 eV too low on average and up to 0.7 (37 faces of 16 crystals), and five elements' mean surface energies within 21% of measurement; compounds' are untested."}, "notes": ["The surface stress is rough: in our test on one face of a metal, it went from 0.8 to 1.9 N/m with the mesh and the thickness.", "The cut breaks 27.3 Ho–Cu (2.95 Å), 13.7 Cu–Cd (2.95 Å), 13.7 Cu–Cu (2.53 Å) and 4.6 Ho–Cd (3.08 Å) bonds per nm², for the two new faces together.", "The slab's two sides differ, so its energy and stress are their means, and any pair of numbers is in the order of the terminations.", "The slab is bare and stoichiometric. A learned potential (PET-OMat) chose its cut and starting positions, from which r²SCAN relaxed it, with its middle held. A reconstruction may have been missed, and no other thickness was tried.", "The remaining notes are on the crystal's structure and ground state.", "Ho is calculated as trivalent, with its 4f electrons held in the core, so their moment and levels are left out. Its PAW file is pslibrary's, regenerated with an added f projector that was set by agreement with VASP."], "structure": {"cell": {"a": 7.122}, "sites": [["Ho", "4a", 0, 0, 0], ["Cu", "16e", 0.6242, 0.6242, 0.6242], ["Cd", "4c", 0.25, 0.25, 0.25]], "relaxed_in": "r²SCAN", "starting_structure": "a measured one from the Crystallography Open Database", "slab": {"atoms": 24, "thickness_A": 16.4, "surface_cell": {"a": 5.04, "b": 5.04, "gamma": 120.0}}}, "values": {"mean_surface_energy_J_per_m2": 1.53, "work_function_eV": [4.17, 3.28], "mean_tensile_surface_stress_averaged_over_directions_N_per_m": 0.8, "outer_atoms_move_out_from_slab_middle_A": [{"Cu": -0.15}, {"Ho": -0.09}]}, "ground_state": {"method": "r²SCAN", "program": "our DFT code", "energy_above_hull_meV_per_atom": 0, "magnetic_order_without_4f_moments": "none"}, "notes_on_the_results": {"notes": ["Another cut of this face gives 1.57 J/m², as the mean of its two sides."]}, "run_times": {"this_property": ["The learned potential PET-OMat, first guess at the structure, which DFT may not use (6 atoms): 9 s on 4 vCPUs (AMD EPYC).", "The learned potential PET-OMat, screening and relaxations of candidate slabs, 4 runs (at most 112 atoms): from 39 s (1 face) to 2.5 min (7 faces) on 16 vCPUs (AMD EPYC), summing to 4.8 min.", "Our DFT code, r²SCAN relaxation in a fixed cell, 7 runs (cell with vacuum, 4 steps): from 23 s (24 atoms, 64 k-points) to 2.5 min (48 atoms, 40 k-points) on 16 vCPUs (AMD EPYC), summing to 8.8 min.", "Our DFT code, r²SCAN single point, 10 runs: from 30 s (24 atoms, 121 k-points, cell with vacuum) to 3.9 min (48 atoms, 77 k-points, cell with vacuum) on 16 vCPUs (AMD EPYC), summing to 14 min.", "Our DFT code, r²SCAN single point, 3 runs (6 atoms): from 89 s (1,936 k-points) to 2.8 min (2,288 k-points) on 4 vCPUs (AMD EPYC), summing to 6.0 min.", "Together these used 7.8 vCPU-hours.", "These runs were for 7 cuts of its faces together."]}}